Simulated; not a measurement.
{"formula": "CsMnAs", "space_group": "P4/nmm", "property": "altermagnetism and spin splitting", "method": {"name": "r²SCAN+rVV10", "program": "dft", "known_error": "Its classing of a given order agreed with a second analysis for all 137 antiferromagnets in our tests, so it is as sure as the calculated order and structure."}, "notes": ["In the calculated order, spins are opposed in all of the Mn–Mn pairs at 3.10 Å and in none at 4.39 Å. The real crystal's pattern can be another.", "The remaining notes are on the crystal's structure and ground state.", "Without a U, the gap in r²SCAN+rVV10 of a compound with moments on an open d shell can be several times too narrow.", "r²SCAN+rVV10 can choose the wrong magnetic order, or give one to a crystal that really has none."], "values": {"is_altermagnet": false, "largest_spin_moment_within_a_sphere_μB": 4.08}, "measured": ["Measured: ordered moment 4.07 μB (powder, for Mn, 10 K, neutron diffraction)."], "structure": {"origin_choice": 2, "cell": {"a": 4.388, "c": 8.78}, "sites": [["Cs", "2c", 0.25, 0.25, 0.3536], ["Mn", "2a", 0.75, 0.25, 0], ["As", "2c", 0.25, 0.25, 0.8412]], "relaxed_in": "r²SCAN+rVV10", "starting_structure": "a calculated one from the Materials Project"}, "ground_state": {"method": "r²SCAN+rVV10", "program": "dft", "energy_above_hull_meV_per_atom": 0, "magnetic_order": "antiferromagnetic"}, "notes_on_the_results": {"notes": ["It isn't an altermagnet, since a translation takes one spin's atoms to the other's, which makes the two spins' bands the same at every k-point. None of the orders that were searched is one."]}}